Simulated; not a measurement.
{"material": "amorphous HfO₂", "defect": "electrons trapped by the film itself, singly and as a closed-shell pair", "method": "These results are calculated by density functional theory, in the hybrid HSE06 unless a key names another functional. The film is modelled by 6 periodic cells, with no surface, which were chosen from 12 for a low energy and a wide gap. First the learned potential PET-MAD-S 1.6 quenched them from the melt at about 70 K/ps, with springs to keep hot anions from pairing. r²SCAN then aged each by keeping whichever of over 100 local disturbances lowered it, and r²SCAN+rVV10 relaxed it to zero stress. Plain r²SCAN then relaxed its atoms once more. Each site is one cell, with the deepest trap that was found in it at each charge. A pair can lie elsewhere than a single carrier, or switch several bonds, so U needn't be one trap's. Our plane-wave PAW DFT code relaxed each charge at fixed volume and spin, first in r²SCAN (500 eV) from distorted starts and from the neighbouring charges' structures, and then in HSE06 (450 eV) from the best of those, at Γ. Spin–orbit coupling and zero-point motion are left out. Charged cells have Kumagai and Oba's correction, and vertical levels that of Gake et al., both in our own code, with the film's dielectric constants from perturbation theory in r²SCAN, at Γ in one to three of its cells.", "known_error": "In our tests, mostly on vacancies, H and main-group guests in oxides and nitrides, a site's thermodynamic level in HSE06 moved by 0.05 eV in VASP at the same structures (root mean square), by 0.2 in a cell four times as large, and by 0.2 with 60% more starts, which moved a mean of six sites by 0.1. Most hardly moved, and a few by 1 eV or more. Those starts moved HSE06's vertical levels by 0.4 eV, and formation energies in both HSE06 and r²SCAN by 0.2, apart from two sites in Si₃N₄. Where we compared them, HSE06's gaps of such cells lay from about 1.5 eV under measured ones (SiO₂ and AlN) to about 1 over (Nb₂O₅), so whether a level near an edge is in a real film's gap isn't settled.", "check_against_measurements": "In HSE06, eleven vertical levels in amorphous oxides were 0.9 eV from measured absorption, photoemission and detrapping energies (root mean square), which misses our bar of 0.6, though an absorption also has the attraction that these leave out. The error in a change was 1.2 eV, against 2.1 for predicting none. HSE06's thermodynamic levels in two silicate glasses failed against redox potentials in melts: under 80% of pairs were in order, and changes were worse than predicting none. A melt compensates each charge and these cells don't, and the errors follow the defect's charge, by about 1 eV for each unit.", "definitions": "A level is the Fermi level at which two relaxed charges are equal in energy, whatever barrier lies between them. A vertical level keeps the atoms of its first charge, and has no attraction between electron and hole. Each method's edges are its own highest filled and lowest empty levels of the same cell with nothing added. They can be tail states, and they and the film's own traps can lie on the miscoordinated atoms that a fast quench leaves. U is the level at which a charge gains an electron less that at which it loses one. A carrier counts as spread if under about half of it lies in a sphere of 15 atoms' volume. So small a cell can't hold a shallow, hydrogen-like state. A state with no unpaired electron is spin-restricted. Each method has its own state of each charge, which is the lowest that it found, except that one with a spread carrier has to be 0.7 eV lower to count. Charges that weren't tried can be lower, as the film itself can trap further carriers. A bond is any contact within 0.45 Å of the covalent radii's sum that no third atom bridges at over 80°. An atom's spin or share is that in its Voronoi cell.", "charges_tried": ["0", "−1", "−2"], "site": "1 of 6", "the_host_cells_atoms_by_number_of_bonds_in_r2scan": {"Hf": {"6": 14, "7": 14, "8": 8}, "O": {"2": 1, "3": 41, "4": 29, "5": 1}}, "structure_before_relaxing_made_from_the_r2scan_host": {"lattice_angstrom": [[10.566, 0.143, -0.157], [0.142, 10.863, -0.103], [-0.16, -0.101, 11.085]], "positions_angstrom": {"Hf1": [2.83, 9.88, 4.2], "Hf2": [1.1, 7.46, 5.82], "Hf3": [1.39, 3.92, 6.67], "Hf4": [3.85, 0.9, 6.82], "Hf5": [7.63, 8.93, 0.02], "Hf6": [0.51, 0.97, 2.54], "Hf7": [5.43, 5.91, 0.82], "Hf8": [6.88, 2.79, 9.57], "Hf9": [0.2, 3.37, 9.79], "Hf10": [7.76, 5.95, 9.0], "Hf11": [4.7, 8.28, 9.58], "Hf12": [6.27, 1.46, 5.02], "Hf13": [2.4, 4.17, 1.29], "Hf14": [4.3, 10.54, 1.34], "Hf15": [9.91, 8.02, 3.05], "Hf16": [9.15, 10.54, 5.29], "Hf17": [3.37, 2.3, 9.87], "Hf18": [4.66, 7.24, 6.59], "Hf19": [7.89, 0.35, 2.36], "Hf20": [9.37, 0.56, 10.02], "Hf21": [6.86, 10.21, 8.13], "Hf22": [10.09, 8.23, 8.78], "Hf23": [8.76, 3.55, 6.16], "Hf24": [6.33, 8.5, 3.11], "Hf25": [0.06, 4.59, 3.46], "Hf26": [2.98, 2.38, 4.25], "Hf27": [1.3, 10.69, 7.79], "Hf28": [5.25, 2.62, 1.64], "Hf29": [8.43, 3.65, 1.19], "Hf30": [0.07, 6.25, 0.44], "Hf31": [7.87, 7.48, 5.91], "Hf32": [2.57, 5.91, 9.0], "Hf33": [5.49, 4.24, 6.86], "Hf34": [1.37, 9.25, 11.39], "Hf35": [6.95, 5.21, 3.91], "Hf36": [3.57, 5.76, 3.68], "O37": [3.37, 9.23, 10.92], "O38": [9.57, 8.49, 5.09], "O39": [4.22, 0.54, 4.81], "O40": [8.63, 4.25, 3.15], "O41": [2.27, 2.12, 6.36], "O42": [9.65, 5.28, 9.69], "O43": [1.65, 5.54, 2.61], "O44": [7.63, 1.1, 8.89], "O45": [7.4, 4.0, 7.93], "O46": [3.64, 5.94, 1.58], "O47": [0.39, 12.24, 8.94], "O48": [6.81, 3.52, 5.24], "O49": [5.11, 5.43, 5.17], "O50": [10.19, 3.73, 7.6], "O51": [8.99, 2.66, 10.37], "O52": [10.46, 3.65, 5.08], "O53": [4.62, 2.68, 5.79], "O54": [3.1, 7.26, 5.18], "O55": [4.35, 1.15, 11.2], "O56": [5.33, 8.9, 7.7], "O57": [0.48, 11.11, 0.58], "O58": [2.15, -0.59, 2.12], "O59": [1.9, 2.61, -0.04], "O60": [2.14, 3.74, 8.69], "O61": [1.23, 8.68, 4.12], "O62": [7.28, 10.46, 4.15], "O63": [7.04, 4.73, 10.56], "O64": [3.84, 1.41, 2.5], "O65": [6.16, 7.8, 1.01], "O66": [2.97, 0.69, 8.67], "O67": [1.38, 2.88, 2.81], "O68": [6.01, 9.84, 10.01], "O69": [10.43, 4.32, 0.96], "O70": [8.49, 10.78, 0.35], "O71": [8.93, 7.05, 7.67], "O72": [0.64, 8.7, 7.35], "O73": [0.51, 8.13, 1.46], "O74": [8.61, 9.6, 9.19], "O75": [5.5, 6.5, 3.01], "O76": [8.98, 7.48, 10.52], "O77": [10.68, 6.4, 4.44], "O78": [6.57, 1.85, 3.04], "O79": [4.28, 3.85, 0.23], "O80": [2.4, 4.37, 4.91], "O81": [1.57, 5.08, 10.73], "O82": [3.95, 5.31, 7.51], "O83": [3.97, 3.81, 2.96], "O84": [7.83, 7.12, 3.82], "O85": [8.25, 5.44, 5.61], "O86": [5.99, 8.08, 5.23], "O87": [9.84, 10.76, 3.3], "O88": [0.06, 11.17, 6.43], "O89": [6.11, -0.6, 1.78], "O90": [9.62, 6.34, 2.04], "O91": [6.39, 6.3, 7.3], "O92": [4.21, 6.37, 10.19], "O93": [3.28, 7.69, 8.19], "O94": [6.61, 7.43, 9.67], "O95": [6.91, 2.36, 0.45], "O96": [5.85, 0.65, 6.95], "O97": [9.22, 1.97, 2.02], "O98": [1.09, 7.4, 10.07], "O99": [8.2, 1.56, 5.74], "O100": [6.47, 4.42, 1.95], "O101": [8.0, 9.49, 6.66], "O102": [0.52, 9.84, 9.56], "O103": [8.29, 8.94, 2.13], "O104": [1.32, 5.94, 7.26], "O105": [1.69, 0.76, 4.18], "O106": [2.78, 10.13, 6.31], "O107": [4.37, 9.18, 3.05], "O108": [5.03, 2.86, 8.65]}}, "gap_in_hse06_ev": 5.63, "gap_in_r2scan_ev": 4.49, "levels": [{"charges": "0/−1", "above_valence_edge_in_hse06_ev": 5.09, "below_conduction_edge_in_hse06_ev": 0.55, "above_valence_edge_in_r2scan_ev": 4.22}, {"charges": "−1/−2", "above_valence_edge_in_hse06_ev": 5.11, "below_conduction_edge_in_hse06_ev": 0.52, "above_valence_edge_in_r2scan_ev": 4.28}, {"charges": "0/−2", "above_valence_edge_in_hse06_ev": 5.1, "below_conduction_edge_in_hse06_ev": 0.53, "above_valence_edge_in_r2scan_ev": 4.25}], "vertical_levels": [{"from_charge": "−1", "to_charge": "0", "above_valence_edge_in_hse06_ev": 3.91, "below_conduction_edge_in_hse06_ev": 1.72}, {"from_charge": "−1", "to_charge": "−2", "above_valence_edge_in_hse06_ev": 5.87, "below_conduction_edge_in_hse06_ev": -0.24, "notes_on_hse06": ["Here it lies within the conduction band."]}, {"from_charge": "−2", "to_charge": "−1", "above_valence_edge_in_hse06_ev": 4.19, "below_conduction_edge_in_hse06_ev": 1.44}], "u_by_charge_in_hse06_ev": {"−1": 0.03}, "states_in_hse06": [{"charge": "0", "unpaired_electrons": 0, "lowest_of_the_charges_tried_at_fermi_levels": "below 5.09 eV", "unpaired_electrons_tried_in_either_method": [0], "starts": {"HSE06": 1, "r²SCAN": 2}, "largest_force_ev_per_angstrom": 0.02}, {"charge": "−1", "unpaired_electrons": 1, "carriers": "bound", "lowest_of_the_charges_tried_at_fermi_levels": "above 5.09 eV and below 5.11 eV", "correction_included_in_hse06_ev": 0.09, "atoms_with_most_spin": [{"atom": "Hf26", "spin": 0.26, "bonds": "O at 2.13, O at 2.16, O at 2.18, O at 2.20, O at 2.25, O at 2.25, O at 2.31, O at 2.33 Å"}, {"atom": "Hf12", "spin": 0.21, "bonds": "O at 2.05, O at 2.13, O at 2.15, O at 2.18, O at 2.20, O at 2.22, O at 2.27 Å"}], "other_minima": [{"uncorrected_energy_over_this_in_hse06_ev": 0.29, "unpaired_electrons": 1}, {"uncorrected_energy_over_this_in_hse06_ev": 0.37, "unpaired_electrons": 1}], "unpaired_electrons_tried_in_either_method": [1], "starts": {"HSE06": 6, "r²SCAN": 10}, "largest_force_ev_per_angstrom": 0.016}, {"charge": "−2", "unpaired_electrons": 0, "carriers": "bound", "lowest_of_the_charges_tried_at_fermi_levels": "above 5.11 eV", "correction_included_in_hse06_ev": 0.35, "trapped_pairs": [{"what": "a pair of electrons", "mainly_on": [{"atom": "Hf26", "share": 0.2, "bonds": "O at 2.14, O at 2.17, O at 2.18, O at 2.23, O at 2.23, O at 2.24, O at 2.39, O at 2.40 Å"}, {"atom": "Hf12", "share": 0.2, "bonds": "O at 2.05, O at 2.15, O at 2.15, O at 2.20, O at 2.24, O at 2.26, O at 2.35 Å"}, {"atom": "Hf28", "share": 0.14, "bonds": "O at 2.06, O at 2.06, O at 2.16, O at 2.17, O at 2.18, O at 2.22, O at 2.32 Å"}]}], "unpaired_electrons_tried_in_either_method": [0], "starts": {"HSE06": 1, "r²SCAN": 15}, "largest_force_ev_per_angstrom": 0.033, "relaxed_positions_of_atoms_that_moved_over_0.15_angstrom": {"Hf12": [6.13, 1.54, 4.87], "Hf26": [3.19, 2.41, 4.24], "Hf28": [5.25, 2.63, 1.84], "O53": [4.56, 2.69, 5.98], "O78": [6.77, 1.77, 2.94], "O83": [3.83, 3.91, 2.86], "O99": [8.21, 1.61, 5.58]}}]}